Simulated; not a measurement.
{"formula": "LiTlHPO3", "space_group": "C2", "property": "a calculation that gave no result", "of": {"calculation": "a switching path"}, "method": {"name": "a switching path, for the crystal as relaxed in r²SCAN+rVV10", "program": "The DFT code for the ground state"}, "notes": ["The remaining notes are on the crystal's structure and ground state.", "The gap in r²SCAN+rVV10 is typically 20 to 30% too narrow, by our tests.", "With spin–orbit coupling a gap in r²SCAN+rVV10 is usually too narrow, so it needn't be nearer the real one than the gap without."], "structure": {"cell": {"a": 14.194, "b": 5.006, "c": 5.317, "beta": 90.73}, "sites": [["Li", "4c", 0.2483, 0, 0.1843], ["Tl", "4c", 0.0891, 0.0319, 0.7497], ["H", "4c", 0.0568, 0.6013, 0.2177], ["P", "4c", 0.1429, 0.4919, 0.3083], ["O", "4c", 0.1362, 0.1904, 0.268], ["O", "4c", 0.1494, 0.5633, 0.5871], ["O", "4c", 0.2202, 0.6218, 0.1512]], "relaxed_in": "r²SCAN+rVV10", "starting_structure": "a measured one from the Crystallography Open Database"}, "ground_state": {"method": "r²SCAN+rVV10", "program": "dft", "energy_above_hull_meV_per_atom": 1, "magnetic_order": "none"}, "notes_on_the_results": {"notes": ["The polarisation would be the change from a reference, a non-polar structure halfway to the reversed crystal, and each near one that DFT was given couldn't be relaxed, or changed too far as it relaxed. The search went on to far references, which take a large shear, or a shift of over 1.2 Å for some atom or 0.56 Å as a root mean square. Their paths' values are printed only for comparison, since a real crystal may well not switch by so long a route. A far one, in space group I2_12_12_1, lies 519 meV per atom above the crystal. Its unrelaxed path's barrier is 598 meV per atom, and it carries 32.2 μC/cm². Of six far references that were found, DFT was given only the one that a learned potential, PET-OMat, chose after relaxing each itself. No value here is the potential's."]}, "run_times": {"this_calculation": ["r²SCAN+rVV10 relaxation, 5 runs (14 atoms): from 8 s (64 k-points, 2 steps) to 23 s (60 k-points, 21 steps) on 16 vCPUs (AMD EPYC), summing to 68 s.", "The learned potential PET-OMat, screening of polarisation-switching paths (14 atoms, 6 paths): 44 s on 4 vCPUs (Intel Xeon).", "r²SCAN+rVV10 single point (14 atoms, 240 k-points): 19 s on 4 vCPUs (AMD EPYC).", "r²SCAN+rVV10 single point with band energies (14 atoms, 64 k-points, bands at 59 k-points): 8 s on 16 vCPUs (AMD EPYC).", "r²SCAN+rVV10 single point with band energies (14 atoms, 64 k-points, bands at 8 k-points): 10 s on 4 vCPUs (AMD EPYC).", "r²SCAN+rVV10 single point with Berry-phase polarisation, 11 runs (14 atoms, 8×8×8 k-mesh): 26 to 46 s each on 16 vCPUs (AMD EPYC), summing to 7.1 min.", "Together these used 2.3 vCPU-hours."]}}